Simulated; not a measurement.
{"formula": "Ba2CdPaS5", "space_group": "Cmc2_1", "property": "orbital make-up of the electronic states", "method": {"name": "r²SCAN+rVV10, with Löwdin's projections of the states", "program": "our DFT code", "known_error": "In our tests on 61 crystals, our DFT code and VASP agreed within 0.05 eV on a centre and 1 point on a share nine times in ten, but another choice of orbitals often changes a share by 10 to 60% of itself, and typically moves a centre by 0.1 eV, or by 0.3 for an early metal's d and 0.7 for a metal's p."}, "notes": ["Our DFT code projects the states on free atoms' orbitals, made orthogonal by Löwdin's method, and our own script averages over energy, so counts and shares are approximate.", "A shell's centre is the mean energy of the middle 80% of its filled states, over all its element's atoms, and its marks are the means around their 10% and 90% points. Its count includes its share of the bonds, so a formally empty shell has one too.", "In our tests against measurement (in arXiv:1505.05245 and arXiv:2007.11150), r²SCAN put the d states of Zn and Cd 1.6 to 3.2 eV too high.", "Energies are from the valence-band top, and states are counted down to −12 eV, or −17 for Ba 5p, Cd 4d, Pa 6d and S 3p. A shell may have gaps between its marks, so its centre is a mean and needn't be a level. Weight in a distant band can pull a mark far out, and the centre too.", "In reality the 5f states of Pa are much changed by spin–orbit coupling and by correlation, which are left out, so their figures are only a rough guide.", "The shares of the highest filled and the lowest empty state are means over any states that are degenerate with them. Those within 0.3 eV can differ, since a flatter band nearby can outweigh that state.", "The rest of the states lies in shells that aren't named, such as most elements' outer s, or in no orbital, as between the atoms. Most metals' empty p shells aren't projected on, so their neighbours' counts and shares take in part of that weight.", "The empty d shell of Ba is projected on for the shares, and not for the counts.", "The d shells of Ba and Pa are wide enough to take in part of the neighbours' states, so their weight in the filled states can be too high.", "These states are calculated without spin–orbit coupling, which would split Ba 5p.", "The remaining notes are on the crystal's structure and ground state.", "Few compounds of Pa have been made, so a missing competing phase is likelier than usual.", "A partly filled 5f shell has several states in r²SCAN, and a calculation can end in one that is up to 0.1 eV per atom above the lowest, with another gap and another ranking of the magnetic orders.", "r²SCAN puts the filled 5f levels of protactinium too high and the empty ones too low, so the real gap may be much wider than r²SCAN's.", "With spin–orbit coupling a gap in r²SCAN+rVV10 is usually too narrow, so it needn't be nearer the real one than the gap without.", "r²SCAN+rVV10 can choose the wrong magnetic order, or give one to a crystal that really has none."], "caution": "The crystal's structure or ground state is in some doubt; see the notes after the results.", "values": {"filled_shells": {"Ba 5p": {"electrons_per_atom": 6.0, "centre_eV": -13.42, "lower_mark_eV": -14.2, "upper_mark_eV": -12.3}, "Cd 4d": {"electrons_per_atom": 10.0, "centre_eV": -9.17, "lower_mark_eV": -9.5, "upper_mark_eV": -8.9}, "Pa 6d": {"electrons_per_atom": 2.4, "centre_eV": null, "lower_mark_eV": null, "upper_mark_eV": -3.0}, "Pa 5f": {"electrons_per_atom": 1.8, "centre_eV": -1.22, "lower_mark_eV": -3.4, "upper_mark_eV": 0.0}, "S 3p": {"electrons_per_atom": 5.0, "centre_eV": -3.23, "lower_mark_eV": -4.8, "upper_mark_eV": -2.2}}, "shares_within_0.3_eV_of_the_valence_band_top_percent": {"Pa 5f": 98, "S 3p": 1, "Ba 5d": 1, "the rest": 1}, "shares_within_0.3_eV_of_the_conduction_band_bottom_percent": {"Pa 6d": 35, "Pa 5f": 32, "Ba 5d": 19, "S 3p": 6, "the rest": 8}, "shares_of_the_highest_filled_state_percent": {"Pa 5f": 98, "S 3p": 1, "the rest": 1}, "shares_of_the_lowest_empty_state_percent": {"Pa 6d": 45, "Ba 5d": 34, "S 3p": 7, "Pa 5f": 2, "the rest": 11}}, "structure": {"cell": {"a": 4.208, "b": 17.795, "c": 12.902}, "sites": [["Ba", "4a", 0, 0.1082, 0], ["Ba", "4a", 0, 0.1277, 0.3781], ["Cd", "4a", 0, 0.4661, 0.2321], ["Pa", "4a", 0, 0.2085, 0.6751], ["S", "4a", 0, 0.0562, 0.6302], ["S", "4a", 0, 0.2861, 0.0361], ["S", "4a", 0, 0.3077, 0.3145], ["S", "4a", 0, 0.3589, 0.6856], ["S", "4a", 0, 0.4959, 0.9142]], "relaxed_in": "r²SCAN+rVV10", "starting_structure": "a calculated one from the Alexandria database"}, "ground_state": {"method": "r²SCAN+rVV10", "program": "our DFT code", "energy_above_hull_meV_per_atom": 17, "magnetic_order": "antiferromagnetic"}, "notes_on_the_results": {"notes": ["Part of Pa 6d lies far down, among the s bands, which pull its lower mark down to −13.5 eV, and can pull its centre too, which comes out at −5.60 eV, so neither is given as a value.", "The highest energy at which Ba 5p holds most of the states is −13.14 eV, with no empty range between that and the next filled states.", "The remaining notes are on the crystal's structure and ground state.", "The ground state's moments on protactinium are the spins alone, without the orbital moments that spin–orbit coupling brings. The real moments on protactinium, and their order, may be quite different, or they may vanish.", "The ground state's band edges weren't searched for again with spin–orbit coupling, so its gap with that may be too wide."]}, "run_times": {"this_property": ["Our DFT code, r²SCAN+rVV10 single point with density of states, 2 runs (36 atoms, 48 k-points, 245-point k-mesh for the density of states, spin-polarised): 13 to 21 min each on 16 vCPUs (Intel Xeon).", "Of these, the runs added for the analysis of the shells (methods run: r²SCAN+rVV10) used 3.5 vCPU-hours.", "Of these, the runs added for the analysis of the band edges (methods run: r²SCAN+rVV10) used 5.7 vCPU-hours.", "A calculation may also rest on runs that weren't added for it."]}}